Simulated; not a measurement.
{"formula": "La6Mg3N", "space_group": "R-3m", "property": "orbital make-up of the electronic states", "method": {"name": "r²SCAN, with Löwdin's projections of the states", "program": "our DFT code", "known_error": "In our tests on 61 crystals, our DFT code and VASP agreed within 0.05 eV on a centre and 1 point on a share nine times in ten, but another choice of orbitals often changes a share by 10 to 60% of itself, and typically moves a centre by 0.1 eV, or by 0.3 for an early metal's d and 0.7 for a metal's p."}, "notes": ["Our DFT code projects the states on free atoms' orbitals, made orthogonal by Löwdin's method, and our own script averages over energy, so counts and shares are approximate.", "A shell's centre is the mean energy of the middle 80% of its filled states, over all its element's atoms, and its marks are the means around their 10% and 90% points. Its count includes its share of the bonds, so a formally empty shell has one too.", "What a shell has below the lowest energy that is counted, as in the 2s bands of N, O and F, is left out, so its count can be short.", "Energies are from the Fermi level, and states are counted down to −12 eV. A shell may have gaps between its marks, so its centre is a mean and needn't be a level. Weight in a distant band can pull a mark far out, and the centre too.", "Densities of states are of both spins, and are converged to about 5%, except beside narrow peaks and in dips. Those at the Fermi level are averaged over about 0.1 eV, so beside a steep edge they take in its tail.", "The rest of the states lies in shells that aren't named, such as most elements' outer s, or in no orbital, as between the atoms. Most metals' empty p shells aren't projected on, so their neighbours' counts and shares take in part of that weight.", "The d shell of La is wide enough to take in part of the neighbours' states, so its weight in the filled states and at the Fermi level can be too high.", "The f shell of La is empty in the free atom, so its count is mixed in from other states, and its weight in the filled states and at the Fermi level depends much on the projection."], "caution": "The crystal's structure or ground state is in some doubt; see the notes after the results.", "structure": {"cell": {"a": 10.965, "c": 17.445}, "sites": [["La", "18h", 0.1067, 0.8933, 0.4137], ["La", "18h", 0.1104, 0.8896, 0.082], ["Mg", "18h", 0.1073, 0.8927, 0.7521], ["N", "3a", 0, 0, 0], ["N", "3b", 0, 0, 0.5]], "relaxed_in": "r²SCAN", "starting_structure": "a calculated one from the Alexandria database"}, "values": {"filled_shells": {"La 5d": {"electrons_per_atom": 2.4, "centre_eV": -1.21, "lower_mark_eV": -3.4, "upper_mark_eV": -0.2}, "La 4f": {"electrons_per_atom": 0.1, "centre_eV": -1.22, "lower_mark_eV": -3.6, "upper_mark_eV": -0.2}, "N 2p": {"electrons_per_atom": 3.8, "centre_eV": -3.53, "lower_mark_eV": -3.8, "upper_mark_eV": -2.4}}, "states_at_the_fermi_level_per_eV_per_atom": 0.88, "mean_states_per_eV_per_atom_in_ranges_from_the_fermi_level": {"−1.5 to 0 eV": 0.95, "−0.3 to 0 eV": 0.91, "0 to 0.3 eV": 1.03, "0 to 1.5 eV": 1.15}, "shares_at_the_fermi_level_percent": {"La 5d": 73, "La 4f": 7, "N 2p": 1, "the rest": 19}, "states_at_the_fermi_level_per_eV_per_atom_of_its_element": {"La 5d": 1.07, "La 4f": 0.099, "N 2p": 0.09}}, "ground_state": {"method": "r²SCAN", "program": "our DFT code", "energy_above_hull_meV_per_atom": 93, "magnetic_order": "ferromagnetic", "kind_of_order_is_decided_in_this_method": false}, "notes_on_the_results": {"notes": ["Within 1.5 eV of the Fermi level the density of states, per eV and atom and averaged over about 0.1 eV, is highest (1.62) at the upper end of that range. Within 1.5 eV of the Fermi level it is lowest (0.38) at the lower end of that range.", "The remaining notes are on the crystal's structure and ground state.", "The magnetic order is undecided, since a rougher run with opposed spins, which are slight within the atomic spheres, ended near or below parallel spins and wasn't followed up. DFT often gives a metal weak moments that the real one lacks, so this one's may not be real."]}, "run_times": {"this_property": ["Our DFT code, r²SCAN single point with density of states, 2 runs (20 atoms, 5×5×5 k-mesh, 8×8×8 k-mesh for the density of states, spin-polarised): 2.6 to 7.3 min each on 16 vCPUs (Intel Xeon)."]}}